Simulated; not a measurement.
{"formula": "TlAgSO4", "space_group": "P6_3", "property": "band gap", "method": {"name": "HSE06, without phonons or spin–orbit coupling, but for the values that name the coupling", "program": "dft", "known_error": "In our tests on 56 compounds of Tl, Pb or Bi, HSE06 without spin–orbit coupling missed the measured gap by 0.5 eV on average, and was usually too wide."}, "notes": ["The change that spin–orbit coupling makes to the gap is from HSE06 made self-consistent with it.", "In our tests on 16 gaps under 4 eV, HSE06 with the coupling was 0.2 eV narrower than measured on average, and it can be 1 eV narrower in an ionic crystal."], "values": {"band_gap_eV": 4.76, "gap_type": "direct", "valence_top_at": "M", "conduction_bottom_at": "M", "least_direct_gap_eV": 4.76, "band_gap_with_spin_orbit_eV": 4.58, "gap_type_with_spin_orbit": "indirect, but nearly direct", "least_direct_gap_with_spin_orbit_eV": 4.59}, "structure": {"cell": {"a": 5.496, "c": 9.137}, "sites": [["Tl", "2a", 0, 0, 0], ["Ag", "2b", "1/3", "2/3", 0.2276], ["S", "2b", "1/3", "2/3", 0.7982], ["O", "2b", "1/3", "2/3", 0.9596], ["O", "6c", 0.1098, 0.7213, 0.743]], "relaxed_in": "r²SCAN", "starting_structure": "a calculated one, made by putting other elements into a structure from the Materials Project or the Crystallography Open Database and relaxing it with the learned potential PET-OMat"}, "ground_state": {"method": "r²SCAN", "program": "dft", "energy_above_hull_meV_per_atom": 19, "band_gap_eV": 3.53, "band_gap_with_spin_orbit_eV": 3.35, "magnetic_order": "none"}, "run_times": {"this_property": ["HSE06 single point with band energies, 2 runs (14 atoms, bands at 2 k-points): 14 s (18 k-points) and 46 s (32 k-points) on 16 vCPUs (Intel Xeon).", "HSE06+SOC single point with band energies (14 atoms, 18 k-points, bands at 2 k-points): 2.6 min on 16 vCPUs (Intel Xeon).", "Together these used 58 vCPU-minutes."]}}